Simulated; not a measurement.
{"formula": "TlPuO4", "space_group": "P2_1/c", "property": "magnetic ground state among collinear orders", "method": {"name": "r²SCAN", "program": "dft", "known_error": "On compounds of Ce, Yb and the actinides in our tests, it told rightly whether a magnet has a net moment or is an antiferromagnet in 29 of 41, and gave moments to 30 of 43 that have no magnetic order."}, "notes": ["The moments are spins alone, and a site's is that within a sphere whose radius is about 0.4 of its atom's shortest bond.", "A label such as O1 counts that element's sites, in the structure's order.", "The values with spin–orbit coupling rest on a further run, with no atom moved and the spins started along c. All the others leave it out. A small change in an actinide's spin doesn't show that the coupling matters little.", "A partly filled 5f shell has several states in r²SCAN, and a calculation can end in one that is up to 0.1 eV per atom above the lowest, with another gap and another ranking of the magnetic orders.", "The moments on plutonium are the spins alone, without the orbital moment, which opposes the spin and is usually as large or larger. The real moments on plutonium, and their order, may be quite different, or they may vanish.", "r²SCAN puts the filled 5f levels of plutonium too high and the empty ones too low, so the real gap may be much wider than r²SCAN's, as it was by 1.5 to 2 eV in our tests of three dioxides.", "With spin–orbit coupling a gap in r²SCAN is usually too narrow, so it needn't be nearer the real one than the gap without."], "caution": "Some of these results are doubtful; see the notes after them.", "structure": {"cell": {"a": 6.221, "b": 5.86, "c": 5.532, "beta": 93.56}, "sites": [["Tl", "2a", 0, 0, 0], ["Pu", "2d", 0.5, 0, 0.5], ["O", "4e", 0.2232, 0.0936, 0.5206], ["O", "4e", 0.4135, 0.669, 0.7117]], "relaxed_in": "r²SCAN", "starting_structure": "a calculated one from the Alexandria database"}, "values": {"magnetic_order": "antiferromagnetic", "kind_of_order_is_decided_in_this_method": true, "net_moment_μB_per_formula_unit": 0.0, "site_moments_μB": {"Pu": [0.96, -0.96], "O1": [0.04, -0.04], "O2": [0.04, -0.04]}, "with_spin_orbit": {"sizes_of_spin_moments_μB": {"Pu": 0.9}}, "without_it_on_the_same_k_points": {"sizes_of_spin_moments_μB": {"Pu": 0.96}}, "list_of_orders": [{"order": "spins opposed in all of the Pu–Pu pairs at 4.03 Å, none at 5.86 Å and all at 6.22 Å", "energy_meV_per_magnetic_atom": -5.3}, {"order": "the ground state's order (spins opposed in all of the Pu–Pu pairs at 4.03 Å, none at 5.86 Å and none at 6.22 Å)", "energy_meV_per_magnetic_atom": -5.2}, {"order": "spins opposed in half of the Pu–Pu pairs at 4.03 Å, all at 5.86 Å and none at 6.22 Å", "energy_meV_per_magnetic_atom": -2.8}, {"order": "spins opposed in half of the Pu–Pu pairs at 4.03 Å, none at 5.86 Å and all at 6.22 Å", "energy_meV_per_magnetic_atom": -2.8}, {"order": "parallel spins", "energy_meV_per_magnetic_atom": 0}]}, "ground_state": {"method": "r²SCAN", "program": "dft", "energy_above_hull_meV_per_atom": 96}, "notes_on_the_results": {"notes": ["By their coarse meshes of k-points, the list's energies can be several meV off.", "Spins are opposed in all of the Pu–Pu pairs at 4.03 Å and in none at 5.53 Å. The spins form alternating (010) layers, 2.9 Å apart. The pairs that O bridges at over 140° are Pu–O–Pu at 4.03 Å (141°), all opposed.", "This is the lowest state found from 16 collinear starts. The list's distances and energies, per Pu, are from rougher runs with fewer k-points, on the structure relaxed from parallel spins. With the two compared states relaxed and with the full k-points, this state lies 5.3 meV per Pu below parallel spins. The order that is lowest in the list has no final run to set against this one, so the pattern of the opposed spins is in doubt. The list leaves out further states, from −2.8 up."]}}